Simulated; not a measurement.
{"formula": "Y2Ni16Ga", "space_group": "R3m", "property": "electric field gradients and quadrupole couplings", "method": {"name": "r²SCAN", "program": "our DFT code", "known_error": "In our tests on 74 crystals, none a known magnet or with a U, 83 quadrupole couplings lay typically 10% from the measured ones, but small ones can be far off, and in four salts with nearly degenerate d orbitals Fe's Mössbauer splittings were mostly 1.6 to 3 times too large."}, "notes": ["The gradients are for atoms at rest. Vzz is the tensor's principal value of largest size. A coupling is the size of eQVzz/h, for the isotope's tabulated quadrupole moment Q (Stone, IAEA, INDC(NDS)-0833, 2021). A site's number counts its element's sites in the structure's order.", "The gradients are those of the magnetic state, whose order, uneven filling of the orbitals or slight distortion can give a site a gradient or an asymmetry that the structure's symmetry forbids. Where it makes a site's atoms differ, the largest is given. An NQR line leaves out the hyperfine field of that order, which would split it.", "The remaining notes are on the crystal's structure and ground state.", "r²SCAN can give a metal moments that are too large, or that the real one lacks, and can choose the wrong order."], "caution": "Some of these results are doubtful; see the notes after them.", "structure": {"cell": {"a": 8.231, "c": 12.015}, "sites": [["Y", "3a", 0, 0, 0], ["Y", "3a", 0, 0, 0.3129], ["Ni", "3a", 0, 0, 0.5535], ["Ni", "9b", 0.1675, 0.8325, 0.1425], ["Ni", "9b", 0.1671, 0.8329, 0.4872], ["Ni", "9b", 0.166, 0.834, 0.8318], ["Ni", "18c", -0.0001, 0.2961, 0.6531], ["Ga", "3a", 0, 0, 0.7471]], "relaxed_in": "r²SCAN", "starting_structure": "a calculated one from the Alexandria database"}, "values": {"sites": {"Y1": {"Vzz_1e21_V_per_m2": 4.89, "asymmetry": 0.0}, "Y2": {"Vzz_1e21_V_per_m2": 3.77, "asymmetry": 0.0}, "Ni1": {"Vzz_1e21_V_per_m2": 0.63, "asymmetry": 0.0, "isotope": "61Ni", "quadrupole_coupling_size_MHz": 2.49, "highest_NQR_line_MHz": 1.24}, "Ni2": {"Vzz_1e21_V_per_m2": -1.36, "asymmetry": 0.63, "isotope": "61Ni", "quadrupole_coupling_size_MHz": 5.34, "highest_NQR_line_MHz": 2.84}, "Ni3": {"Vzz_1e21_V_per_m2": 0.65, "asymmetry": 0.2, "isotope": "61Ni", "quadrupole_coupling_size_MHz": 2.56, "highest_NQR_line_MHz": 1.29}, "Ni4": {"Vzz_1e21_V_per_m2": -1.57, "asymmetry": 0.67, "isotope": "61Ni", "quadrupole_coupling_size_MHz": 6.15, "highest_NQR_line_MHz": 3.3}, "Ni5": {"Vzz_1e21_V_per_m2": 0.53, "asymmetry": 0.52, "isotope": "61Ni", "quadrupole_coupling_size_MHz": 2.08, "highest_NQR_line_MHz": 1.08}, "Ga": {"Vzz_1e21_V_per_m2": -0.11, "asymmetry": 0.0, "Vzz_axis": "along c (towards a neighbouring Ni)", "isotope": "69Ga", "quadrupole_coupling_size_MHz": 0.439, "highest_NQR_line_MHz": 0.22}}}, "ground_state": {"method": "r²SCAN", "program": "our DFT code", "energy_above_hull_meV_per_atom": 29, "magnetic_order": "ferromagnetic"}, "notes_on_the_results": {"notes": ["By Löwdin's projections, Ga's p orbital along the axis of Vzz holds 0.88 electrons, and the two across it 0.92 each on average. These counts move charge from anions to cations, so they compare only between sites with like neighbours, and to about 0.03 electron. In our tests an imbalance of under 0.2 electron followed the gradient poorly.", "The gradient at Ni1, Ni2, Ni3, Ni4 and Ni5 is less sure than the known error says. In our repeats of gradients over 0.3 × 10²¹ V/m² that passed our other checks, our DFT code's and VASP's sizes differed by over a quarter at 17 of 48 sites of Ni and 12 of 44 of Ir, against 4% of all others.", "At Y1, Y2, Ni1, Ni2, Ni3, Ni4 and Ni5, a coarser mesh of k-points may change the gradient by up to a quarter, or by 0.04 × 10²¹ V/m² where it is small."]}, "run_times": {"this_property": ["Our DFT code, r²SCAN single point with electric field gradients, 2 runs (19 atoms, spin-polarised): 3.4 min (400 k-points) and 5.0 min (832 k-points) on 16 vCPUs (Intel Xeon).", "Our DFT code, r²SCAN single point (19 atoms, 400 k-points, spin-polarised): 4.0 min on 16 vCPUs (Intel Xeon).", "Together these used 3.3 vCPU-hours."]}}